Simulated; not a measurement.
{"material": "amorphous In₆₁Zn₃₀Sn₉ oxide", "family": "amorphous oxide semiconductors", "design": {"base": "In", "second": "Sn", "second_percent": 9, "third": "Zn", "third_percent": 30, "fourth": null, "fourth_percent": 0}, "nominal_atomic_percent": {"In": 25.47, "O": 58.25, "Sn": 3.76, "Zn": 12.53}, "method": "One cell of this glass, which learned potentials quenched from the melt and DFT then relaxed. One cell's values scatter about the glass's. Springs kept the hot anions from pairing. So fast a quench leaves more disorder than a real glass has, and the composition may really crystallise or unmix. VASP then calculated the cells in r²SCAN+rVV10 at one k-point, without spin. A cell counts as relaxed if no force is over 0.15 eV/Å. A learned potential proposes how the ions follow a strain or a field, and directions in which it slides are pinned. That can leave one cell's modulus a fifth too high. The moduli are Voigt's averages, an upper bound. Neighbours are counted within 1.32 times the cation's usual distance to its three nearest anions, and their means are over the cations. The mean bond length averages each kind of bond's median. The formation energy is from the elements' crystals and molecules, whose runs had their own cutoff and k-meshes, with no correction. The electrons' responses are plain r²SCAN's. The spectrum is of independent electrons on a finer mesh, with the empty bands raised by HSE06's shift. Tauc's line is fitted where α is 30,000 to 200,000 per cm, and no gap is given where it ends well below the cells' lowest transitions. The index is at 633 nm, from ε∞ in a finite field, with that spectrum's dispersion.", "check_against_measurements": {"summary": "Against measurements on dense films and bulk glasses of oxides and oxynitrides, this method's mean error, and its root-mean-square error in a change, were: density 1% low and 5% (45 cases); Young's modulus 18% low and 21% (29 cases); index 1% high and 3% (34 cases); dielectric constant κ 3% low and 37% (76 cases); Tauc gap 13% low and 23% (31 cases, and 1 with no value). Over amorphous materials of all sorts, they were 1% high and 2% for 50 bond lengths, and 1% high and 13% for 53 coordination numbers. No formation energy or thermal conductivity was compared.", "properties": {"density": {"bar": "met", "least_change_taken_as_resolved": "12%"}, "Young's modulus": {"bar": "missed, with an error in a change of 21% (23% among films), against a bar of 11% and 64% for predicting no change", "least_change_taken_as_resolved": "26%"}, "refractive index": {"bar": "missed, with an error in a change of 4.1% among films, against a bar of 3.5% and 19% for predicting no change", "least_change_taken_as_resolved": "7%"}, "dielectric constant κ": {"bar": "missed, with an error in a change of 37% (45% among films), against a bar of 15% and 90% for predicting no change", "least_change_taken_as_resolved": "57%"}, "mean bond length": {"bar": "missed, with an error in a change of 2.7% among films, against a bar of 2% and 22% for predicting no change", "least_change_taken_as_resolved": "4%"}, "mean coordination number": {"bar": "missed, with an error in a change of 13% (15% among films), against a bar of 10% and 69% for predicting no change", "least_change_taken_as_resolved": "17%"}}}, "atoms_in_the_cell": {"In": 26, "O": 60, "Sn": 4, "Zn": 13}, "density_g_per_cm3": 6.73, "youngs_modulus_gpa": 120.276, "mean_coordination": 5.442, "mean_bond_length_angstrom": 2.119, "formation_energy_ev_per_atom": -1.73, "bulk_modulus_gpa": 120.191, "shear_modulus_gpa": 45.108, "failures": [], "structure_from_the_learned_potential": {"cubic_cell_side_angstrom": 10.931, "positions_angstrom": {"In": [[5.224, 1.499, 3.731], [1.616, 6.082, 8.228], [5.326, 8.782, 3.944], [0.709, 2.79, 9.729], [4.386, 8.039, 9.03], [3.975, 4.882, 4.079], [1.079, 4.037, 5.606], [7.292, 6.332, 4.197], [5.157, 7.046, 1.127], [6.349, 2.083, 10.219], [0.667, 9.273, 8.123], [2.166, 9.92, 2.841], [6.705, 5.409, 9.137], [3.721, 3.302, 8.639], [7.886, 9.313, 10.295], [1.1, 2.169, 3.061], [1.92, 7.803, 0.356], [6.44, 2.953, 6.869], [10.738, 5.442, 2.65], [8.81, 3.346, 4.307], [9.898, 8.898, 2.872], [9.138, 0.356, 8.229], [1.951, 7.755, 5.403], [7.892, 0.595, 2.294], [9.693, 6.117, 6.523], [3.2, 10.895, 9.33]], "O": [[10.462, 10.499, 6.756], [10.239, 3.286, 2.689], [2.127, 0.033, 0.491], [7.522, 0.421, 9.756], [10.463, 10.153, 9.641], [2.253, 5.797, 4.933], [0.216, 1.924, 5.089], [10.34, 5.029, 4.701], [3.638, 6.606, 10.598], [8.742, 7.579, 10.926], [5.948, 10.57, 2.694], [8.214, 7.22, 5.74], [3.213, 7.096, 7.362], [2.555, 1.873, 9.704], [4.279, 5.34, 2.076], [2.454, 8.901, 9.531], [5.221, 1.816, 8.327], [5.157, 4.592, 7.755], [8.287, 3.936, 6.273], [2.494, 3.286, 4.2], [0.71, 9.047, 4.218], [7.439, 1.689, 4.041], [5.796, 8.656, 10.729], [8.678, 6.042, 8.465], [4.698, 9.914, 8.127], [7.975, 9.418, 8.203], [7.45, 4.593, 3.17], [4.919, 2.628, 2.086], [7.551, 2.392, 1.06], [6.527, 7.606, 2.625], [0.191, 4.82, 7.348], [7.549, 1.053, 6.894], [6.565, 5.563, 0.345], [7.397, 3.437, 8.927], [9.44, 5.22, 1.0], [0.567, 8.931, 1.415], [4.608, 0.813, 5.554], [5.23, 6.524, 4.845], [10.062, 4.103, 9.811], [5.144, 3.404, 5.121], [2.0, 3.13, 1.247], [5.995, 7.11, 8.089], [3.655, 8.667, 1.814], [0.486, 7.541, 6.936], [3.395, 9.141, 4.727], [4.762, 0.588, 10.865], [9.255, 6.981, 3.004], [6.315, 9.433, 5.621], [2.154, 10.72, 7.412], [1.483, 5.961, 1.442], [10.468, 2.014, 8.12], [0.326, 0.284, 2.65], [2.121, 4.536, 9.592], [3.106, 0.875, 2.853], [8.993, 10.157, 1.171], [8.886, 10.361, 3.968], [0.535, 7.069, 9.731], [4.447, 3.517, 10.682], [2.305, 2.921, 7.037], [10.51, 1.745, 0.213]], "Sn": [[2.977, 4.803, 0.568], [0.057, 10.797, 0.577], [9.801, 6.075, 10.129], [3.422, 1.724, 0.937]], "Zn": [[3.841, 10.216, 6.358], [9.341, 3.219, 0.786], [7.171, 8.26, 6.959], [3.507, 2.325, 5.705], [9.238, 3.591, 8.048], [10.587, 10.867, 4.849], [0.899, 1.253, 6.893], [5.022, 9.97, 1.061], [6.318, 0.002, 8.052], [6.275, 3.973, 1.682], [7.537, 10.904, 5.288], [8.007, 6.528, 1.463], [4.841, 6.184, 6.694]]}}, "structure_relaxed_by_dft": {"cubic_cell_side_angstrom": 10.915, "positions_angstrom": {"In": [[5.223, 1.503, 3.721], [1.614, 6.064, 8.207], [5.288, 8.762, 3.906], [0.707, 2.785, 9.717], [4.378, 8.019, 9.014], [3.965, 4.87, 4.071], [1.067, 4.028, 5.6], [7.283, 6.332, 4.186], [5.159, 7.031, 1.122], [6.331, 2.088, 10.208], [0.677, 9.256, 8.11], [2.165, 9.892, 2.854], [6.695, 5.397, 9.117], [3.712, 3.304, 8.624], [7.865, 9.299, 10.282], [1.089, 2.162, 3.058], [1.907, 7.785, 0.347], [6.428, 2.943, 6.85], [10.721, 5.434, 2.65], [8.808, 3.33, 4.312], [9.869, 8.876, 2.854], [9.125, 0.358, 8.218], [1.937, 7.741, 5.398], [7.893, 0.602, 2.29], [9.67, 6.111, 6.513], [3.205, 10.886, 9.297]], "O": [[10.449, 10.476, 6.751], [10.221, 3.276, 2.686], [2.128, 0.023, 0.5], [7.51, 0.427, 9.75], [10.464, 10.145, 9.624], [2.246, 5.782, 4.935], [0.183, 1.935, 5.084], [10.326, 5.031, 4.699], [3.631, 6.601, 10.582], [8.745, 7.58, 10.914], [5.95, 10.562, 2.689], [8.189, 7.215, 5.742], [3.206, 7.098, 7.349], [2.555, 1.87, 9.698], [4.277, 5.333, 2.074], [2.453, 8.895, 9.522], [5.202, 1.805, 8.304], [5.14, 4.587, 7.73], [8.263, 3.951, 6.262], [2.488, 3.275, 4.191], [0.694, 9.012, 4.211], [7.43, 1.692, 4.035], [5.786, 8.634, 10.703], [8.662, 6.036, 8.451], [4.7, 9.889, 8.123], [7.975, 9.406, 8.194], [7.447, 4.584, 3.173], [4.911, 2.62, 2.064], [7.539, 2.388, 1.06], [6.531, 7.602, 2.61], [0.179, 4.806, 7.342], [7.543, 1.054, 6.88], [6.559, 5.554, 0.342], [7.384, 3.425, 8.911], [9.436, 5.219, 1.005], [0.573, 8.909, 1.42], [4.609, 0.819, 5.545], [5.21, 6.523, 4.813], [10.043, 4.092, 9.802], [5.137, 3.397, 5.102], [2.001, 3.127, 1.245], [5.986, 7.098, 8.076], [3.695, 8.646, 1.86], [0.472, 7.528, 6.927], [3.372, 9.127, 4.718], [4.753, 0.587, 10.841], [9.238, 6.964, 3.018], [6.262, 9.415, 5.598], [2.164, 10.703, 7.39], [1.485, 5.953, 1.444], [10.459, 2.006, 8.112], [0.316, 0.277, 2.658], [2.114, 4.532, 9.584], [3.099, 0.868, 2.86], [8.982, 10.14, 1.163], [8.86, 10.333, 3.96], [0.536, 7.063, 9.711], [4.464, 3.533, 10.646], [2.29, 2.926, 7.035], [10.506, 1.742, 0.227]], "Sn": [[2.983, 4.794, 0.566], [0.058, 10.774, 0.58], [9.787, 6.065, 10.113], [3.408, 1.704, 0.944]], "Zn": [[3.876, 10.183, 6.339], [9.316, 3.221, 0.778], [7.144, 8.27, 6.945], [3.494, 2.32, 5.705], [9.229, 3.585, 8.029], [10.565, 10.827, 4.844], [0.901, 1.244, 6.871], [5.033, 9.96, 1.054], [6.304, 0.008, 8.043], [6.275, 3.973, 1.688], [7.51, 10.88, 5.274], [7.999, 6.52, 1.463], [4.839, 6.187, 6.669]]}}, "run_times": ["melt and quench on the learned potential PET-MAD-S 1.6 (with VASP's single points, to correct its pressure), 6 runs (100 to 103 atoms): 2,608 to 5,540 s each on 16 vCPUs (AMD EPYC, Intel Xeon).", "r²SCAN+rVV10 relaxation in VASP, 6 runs (100 to 103 atoms): 1,375 to 5,205 s each on 16 vCPUs (AMD EPYC, Intel Xeon).", "r²SCAN response to a field in VASP, 4 runs (100 to 103 atoms): 1,782 to 4,461 s each on 16 vCPUs (AMD EPYC, Intel Xeon).", "r²SCAN+rVV10 force constants in VASP, 4 runs (100 to 103 atoms): 1,547 to 2,621 s each on 16 vCPUs (AMD EPYC).", "r²SCAN+rVV10 elastic constants in VASP, 6 runs (100 to 103 atoms): 2,597 to 5,622 s each on 16 vCPUs (AMD EPYC, Intel Xeon).", "HSE06 levels in VASP, 4 runs (100 to 103 atoms): 197 to 345 s each on 16 vCPUs (AMD EPYC, Intel Xeon).", "r²SCAN optical spectrum in VASP, 4 runs (100 to 103 atoms): 1,355 to 2,554 s each on 16 vCPUs (AMD EPYC, Intel Xeon)."]}